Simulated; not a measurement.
{"formula": "Cr3RhAs4", "space_group": "P2/m", "property": "plasma frequency and Fermi velocity", "method": {"name": "r²SCAN", "program": "The DFT code and BoltzTraP2 26.3.1", "known_error": "In our tests on 28 metals, its plasma frequencies missed the measured ones by 13% in the median and were mostly too high, most of all in the magnets Fe and FeSn, at 1.7 and 2.6 times the measured."}, "notes": ["BoltzTraP2 interpolated the bands from 1098 irreducible k-points. The sums over the Fermi surface are at 300 K, without spin–orbit coupling. The plasma frequency is Drude's, unscreened. All electrons are taken to have one mean free path λ, which isn't calculated. Correlations that make electrons heavier are left out.", "These are the figures of the magnetic order that is given, and can change much with that order.", "The remaining notes are on the crystal's structure and ground state.", "r²SCAN puts the magnetic metals Cr, Fe and Co too low in energy beside many of their compounds, so one that has been made can seem unstable, most of all where that element is among its competing phases.", "r²SCAN can give a metal moments that are too large, or that the real one lacks, and can choose the wrong order.", "r²SCAN's large moments on Cr made several metals' volumes over 5% too large in our tests."], "values": {"plasma_frequency_eV": 3.48, "rms_fermi_velocity_1e5_m_per_s": 4.39, "resistivity_times_mean_free_path_1e-16_ohm_m2": 20.5, "lowest_plasma_frequency_eV": 3.35, "highest_plasma_frequency_eV": 3.69, "resistivity_times_mean_free_path_along_best_axis_1e-16_ohm_m2": 17.8, "resistivity_times_mean_free_path_along_worst_axis_1e-16_ohm_m2": 23.0, "spin_polarisation_of_current_percent": 4}, "structure": {"cell": {"a": 5.495, "b": 3.75, "c": 6.453, "beta": 90.07}, "sites": [["Cr", "1a", 0, 0, 0], ["Cr", "1d", 0.5, 0, 0], ["Cr", "1f", 0, 0.5, 0.5], ["Rh", "1h", 0.5, 0.5, 0.5], ["As", "2m", 0.2588, 0, 0.6647], ["As", "2n", 0.2534, 0.5, 0.1657]], "relaxed_in": "r²SCAN", "starting_structure": "a calculated one from the Open Quantum Materials Database"}, "ground_state": {"method": "r²SCAN", "program": "dft", "energy_above_hull_meV_per_atom": 44, "magnetic_order": "ferrimagnetic"}, "notes_on_the_results": {"notes": ["The plasma frequency is 3.69 eV at 2° from a, 3.38 along b and 3.35 at 2° from the normal to the ab plane, with a root mean square of 3.48.", "The resistivity times λ is 17.8 × 10⁻¹⁶ Ω m² at 11° from a, 21.4 along b and 23.0 at 11° from the normal to the ab plane, with a harmonic mean of 20.5.", "The mean plasma frequency is 2.50 eV for the majority spin and 2.41 eV for the minority spin, which add in squares. In these sums the two spins have 0.33 and 0.07 states per eV and atom, with root-mean-square velocities of 3.45 and 7.51 × 10⁵ m/s. With one relaxation time, the current's spin polarisation is 4%, in favour of the majority spin.", "The remaining notes are on the crystal's structure and ground state.", "The crystal's relaxation began in space group Pm with 8 atoms in the primitive cell, and ended within 0.03 Å of the higher symmetry of space group P2/m."]}, "run_times": {"this_property": ["r²SCAN single point with band energies, 6 runs (8 atoms, 640 k-points, spin-polarised): from 24 s (bands at 155 k-points) to 33 s (bands at 320 k-points) on 16 vCPUs (AMD EPYC), summing to 2.9 min.", "BoltzTraP2, band interpolation and Boltzmann transport, 3 runs (8 atoms, 10 bands): from 10 s (155 irreducible k-points) to 15 s (1,098 irreducible k-points) on 4 vCPUs (AMD EPYC), summing to 35 s.", "Together these used 48 vCPU-minutes."]}}